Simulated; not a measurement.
{"formula": "ScPd7", "space_group": "Fm-3m", "property": "electric field gradients and quadrupole couplings", "method": {"name": "r²SCAN", "program": "our DFT code", "known_error": "In our tests on 74 crystals, 83 quadrupole couplings of various elements lay typically 10% from the measured ones, and within 25% four times in five, though small ones can be far off."}, "notes": ["The gradients are for atoms at rest. Vzz is the tensor's principal value of largest size. A coupling is the size of eQVzz/h, for the isotope's tabulated quadrupole moment Q (Stone, IAEA, INDC(NDS)-0833, 2021). A site's number counts its element's sites in the structure's order."], "caution": "Some of these results are doubtful; see the notes after them.", "structure": {"cell": {"a": 7.875}, "sites": [["Sc", "4a", 0, 0, 0], ["Pd", "4b", 0.5, 0.5, 0.5], ["Pd", "24d", 0, 0.25, 0.25]], "relaxed_in": "r²SCAN", "starting_structure": "a calculated one from the Open Quantum Materials Database"}, "values": {"sites": {"Sc": {"Vzz_1e21_V_per_m2": 0.0}, "Pd1": {"Vzz_1e21_V_per_m2": 0.0}, "Pd2": {"Vzz_1e21_V_per_m2": 9.33, "asymmetry": 0.09, "Vzz_axis": "along ⟨110⟩ (towards a neighbouring Sc)", "isotope": "105Pd", "quadrupole_coupling_size_MHz": 149, "highest_NQR_line_MHz": 44.6}}}, "ground_state": {"method": "r²SCAN", "program": "our DFT code", "energy_above_hull_meV_per_atom": 12, "magnetic_order": "none"}, "notes_on_the_results": {"notes": ["By Löwdin's projections, Pd2's d orbitals hold 9.35 electrons, and dxy + dx²−y² − (dxz + dyz)/2 − dz² is +0.01, with z along the axis of Vzz. These counts move charge from anions to cations, so they compare only between sites with like neighbours, and to about 0.03 electron. A positive imbalance makes Vzz more positive, but uneven p orbitals, which aren't counted, often outweigh it.", "The gradient at Pd2 is what is left of large parts that cancel. In our repeats of gradients over 0.3 × 10²¹ V/m² that passed our other checks, our DFT code's and VASP's sizes differed by over a quarter at 3 of 36 sites of Pd and 12 of 55 of Pt."]}, "run_times": {"this_property": ["Our DFT code, r²SCAN single point with electric field gradients, 2 runs (8 atoms): 13 s (12×12×12 k-mesh) and 20 s (15×15×15 k-mesh) on 4 vCPUs (AMD EPYC).", "Our DFT code, r²SCAN single point (8 atoms, 9×9×9 k-mesh): 10 s on 4 vCPUs (AMD EPYC).", "Together these used 2.9 vCPU-minutes."]}}